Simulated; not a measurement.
{"formula": "Tl2PdF5", "space_group": "P4/mmm", "property": "magnetic ground state among collinear orders", "method": {"name": "r²SCAN", "program": "dft", "known_error": "On insulators without a U in our tests, it told rightly whether a magnet has a net moment or is an antiferromagnet in 124 of 135, missed measured ordered moments by 0.4 μB on average, and gave an order to 9 of 22 that really have none. Its competing phases and elements may have used any of our builds. Put on one zero, their energies agreed within 0.13 meV per atom in nine of ten, but about one magnetic run in fifty ended in another state."}, "notes": ["The moments are spins alone, and a site's is that within a sphere whose radius is about 0.4 of its atom's shortest bond.", "The values with spin–orbit coupling rest on a further run, with no atom moved and the spins started along c. All the others leave it out."], "caution": "Some of these results are doubtful; see the notes after them.", "structure": {"cell": {"a": 5.997, "c": 4.242}, "sites": [["Tl", "2e", 0, 0.5, 0.5], ["Pd", "1a", 0, 0, 0], ["F", "1b", 0, 0, 0.5], ["F", "4j", 0.231, 0.231, 0]], "relaxed_in": "r²SCAN", "starting_structure": "a calculated one from the Alexandria database"}, "values": {"magnetic_order": "antiferromagnetic", "kind_of_order_is_decided_in_this_method": true, "net_moment_μB_per_formula_unit": 0.0, "site_moments_μB": {"Pd": [0.42, -0.42]}, "with_spin_orbit": {"sizes_of_spin_moments_μB": {"Pd": 0.39}}, "without_it_on_the_same_k_points": {"sizes_of_spin_moments_μB": {"Pd": 0.4}}, "list_of_orders": [{"order": "the ground state's order (spins opposed in all of the Pd–Pd pairs at 4.22 Å and all at 6.01 Å)", "energy_meV_per_magnetic_atom": -73}, {"order": "spins opposed in all of the Pd–Pd pairs at 4.22 Å and half at 6.01 Å", "energy_meV_per_magnetic_atom": -73}, {"order": "spins opposed in all of the Pd–Pd pairs at 4.22 Å and none at 6.01 Å", "energy_meV_per_magnetic_atom": -73}, {"order": "spins opposed in none of the Pd–Pd pairs at 4.22 Å and all at 6.01 Å (0.2 μB on Pd)", "energy_meV_per_magnetic_atom": -26}, {"order": "no moments", "energy_meV_per_magnetic_atom": 0}]}, "ground_state": {"method": "r²SCAN", "program": "dft", "energy_above_hull_meV_per_atom": 44}, "notes_on_the_results": {"notes": ["By their coarse meshes of k-points, the list's energies can be several meV off.", "Spins are opposed in all of the Pd–Pd pairs at 4.24 Å and in all at 6.00 Å. The spins form alternating (111) layers, 3.0 Å apart. The pairs that F bridges at over 140° are Pd–F–Pd at 4.24 Å (180°), all opposed.", "This is the lowest state found from nine collinear starts. The list's distances and energies, per Pd, are from rougher runs with fewer k-points, on the structure relaxed from parallel spins. With the two compared states relaxed and with the full k-points, this state lies 66 meV per Pd below the state without moments. The list leaves out further states, from −26 up. In the list, the states at −26 and 0 are metals.", "Without a U, the gap in r²SCAN of a compound with moments on an open d shell can be several times too narrow."]}}